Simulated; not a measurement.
{"formula": "SrCa(O2)2", "space_group": "C2", "property": "dielectric response", "method": {"name": "r²SCAN perturbation theory, at 0 K", "program": "dft", "known_error": "In our tests against measurements, in r²SCAN, electronic permittivities of main-group and closed-shell compounds were typically 4% too high (65 crystals), and static ones under 20 were 4% off (85, mostly measured at room temperature)."}, "notes": ["The indices and the reflectance, at normal incidence, hold well below the gap and above the vibrations, and the polarisability is by Clausius and Mossotti's relation. A single permittivity is a mean over directions, and the single index and the reflectance follow from the mean electronic permittivity. The principal indices are listed lowest first, and the birefringence is their spread.", "Tensors have x along a and y in the plane of a and b, and a Born tensor is that of the atom at its site's listed position, with a row for each direction of the field. An element's sites are numbered in the structure's order.", "The listed frequencies are harmonic, at Γ and transverse, with each degenerate set given once. Stability away from Γ wasn't calculated.", "The static permittivity is for a cell that keeps its shape, so it leaves out any part from a piezoelectric strain.", "The remaining notes are on the crystal's structure and ground state.", "The gap in r²SCAN is typically 20 to 30% too narrow, by our tests."], "values": {"static_permittivity": 8.37, "electronic_permittivity": 3.14, "ionic_permittivity": 5.23, "refractive_index": 1.77, "principal_refractive_indices": [1.698, 1.741, 1.87], "birefringence": 0.172, "reflectance_below_the_gap": 0.077, "electronic_polarisability_Å3_per_formula_unit": 8.25, "static_permittivity_tensor": [[8.25, 0, -0.61], [0, 8.09, 0], [-0.61, 0, 8.77]], "electronic_permittivity_tensor": [[3.02, 0, -0.26], [0, 3.03, 0], [-0.26, 0, 3.36]], "born_charges_e": [{"site": "Sr", "mean": 2.49, "tensor": [[2.44, 0, 0.09], [0, 2.41, 0], [0.04, 0, 2.61]]}, {"site": "Ca", "mean": 2.41, "tensor": [[2.39, 0, 0.15], [0, 2.44, 0], [0.09, 0, 2.38]]}, {"site": "O1", "mean": -1.29, "tensor": [[-1.24, 0.09, -0.01], [0.11, -1.26, 0.12], [0.03, 0.07, -1.36]]}, {"site": "O2", "mean": -1.16, "tensor": [[-1.17, -0.02, -0.11], [0.01, -1.17, 0.23], [-0.09, 0.23, -1.13]]}], "infrared_active_frequencies_cm-1": [132, 141, 222, 243, 248, 252, 263, 272, 302, 309, 339, 339, 355, 863, 885], "permittivity_that_each_adds": [0.01, 0.02, 1.16, 0.21, 1.4, 1.2, 0.06, 0.33, 0.0, 0.42, 0.21, 0.02, 0.19, 0.0, 0.0], "other_optical_frequencies_cm-1": [], "highest_polar_longitudinal_frequency_cm-1": 886}, "structure": {"cell": {"a": 7.008, "b": 3.729, "c": 7.229, "beta": 118.41}, "sites": [["Sr", "2a", 0, 0, 0], ["Ca", "2b", 0, 0.2978, 0.5], ["O", "4c", 0.2298, -0.0021, 0.8198], ["O", "4c", 0.2502, 0.7995, 0.6507]], "relaxed_in": "r²SCAN", "starting_structure": "a calculated one from the Open Quantum Materials Database"}, "ground_state": {"method": "r²SCAN", "program": "dft", "energy_above_hull_meV_per_atom": 18, "magnetic_order": "none"}, "notes_on_the_results": {"notes": ["Of the 5.23 that the ions add to the mean permittivity, 1.40 comes from the vibration at 248 cm⁻¹ (kinetic energy 69% O and 22% Ca), 1.20 from that at 252 cm⁻¹ (54% O and 38% Ca) and 1.16 from that at 222 cm⁻¹ (66% O and 34% Sr). The polar vibrations' mean frequency, weighted by what each adds and taken over inverse squares, is 252 cm⁻¹.", "The lowest optical vibration's kinetic energy is 46% Ca, 33% Sr and 21% O, and the highest one's 100% O."]}, "run_times": {"this_property": ["r²SCAN DFPT Γ-point phonons, permittivity and Born charges with their ground state (6 atoms, 120 k-points, further k-points of its own for the field's response): 28 s on 4 vCPUs (Intel Xeon Platinum 8488C)."]}}